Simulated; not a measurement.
{"formula": "CsMnP", "space_group": "P4/nmm", "property": "relaxed structure and formation energy", "method": {"name": "r²SCAN+rVV10", "program": "our DFT code", "known_error": "On layered crystals in our tests, it missed measured formation enthalpies by 0.08 eV per atom and volumes by 1.9% on average. Its competing phases and elements may have used any of our builds. Put on one zero, their energies agreed within 0.13 meV per atom in nine of ten, but about one magnetic run in fifty ended in another state."}, "notes": ["A learned potential took the relaxation's first steps, and DFT finished it. No distortion of lower symmetry was looked for, except any that an order of spins or orbitals brings, so the crystal may be unstable against one.", "The hull is built from a list of measured and predicted phases of these elements, in the same method. Most of those were relaxed by a learned potential and then loosely by DFT, which in a few left the potential's cell as it was.", "In our tests the cohesive energies of 22 transition metals missed by 0.4 eV per atom on average, and a compound carries its elements' errors in proportion.", "Its gap is called direct or indirect in the zone of the magnetic cell, which is 4 times as large as the crystal's primitive cell and folds its bands.", "Without a U, the gap in r²SCAN+rVV10 of a compound with moments on an open d shell can be several times too narrow.", "r²SCAN+rVV10 can choose the wrong magnetic order, or give one to a crystal that really has none."], "caution": "Some of these results are doubtful; see the notes after them.", "values": {"formation_energy_eV_per_atom": -0.685, "energy_above_hull_meV_per_atom": 0, "cohesive_energy_eV_per_atom": 3.28, "band_gap_eV": 0.89, "gap_is_direct": true, "least_direct_gap_eV": 0.89, "density_g_per_cm3": 4.6, "volume_Å3_per_atom": 26.31, "magnetic_order": "antiferromagnetic", "kind_of_order_is_decided_in_this_method": true, "net_moment_μB_per_formula_unit": 0.0, "dimensions_of_bonding": 2, "is_polar": false, "nearest_neighbours_Å": {"Mn–P": 2.49, "Cs–P": 3.47}, "neighbours": {"Cs": "4 P at 3.47 Å [CsP₄, all to one side, with angles of 75 and 119°; 2 more P at 4.40 to 4.46 Å]", "Mn": "4 P at 2.49 Å and 4 Mn at 2.99 Å [MnP₄ tetrahedron, angles 106 to 116°]", "P": "4 Mn at 2.49 Å and 4 Cs at 3.47 Å [PMn₄Cs₄ square antiprism]"}, "shortest_distances_of_other_pairs_Å": {"Cs–Mn": 3.74}, "lowest_mixture_of_other_formulas": [{"formula": "CsMn2P2", "space_group": "I4/mmm", "share_of_atoms": 0.833, "formation_energy_eV_per_atom": -0.681, "structure_is_from": "the Materials Project"}, {"formula": "Cs", "share_of_atoms": 0.167}], "energy_above_that_mixture_meV_per_atom": -117}, "measured": ["Measured at an unlisted temperature: a = 4.280 Å and c = 8.737 Å (Schucht et al., Zeitschrift für anorganische und allgemeine Chemie 625, 31, 1999; COD 1521905). The relaxed volume is 1.3% smaller. In the measured cell, the relaxed fractional coordinates put every atom within 0.03 Å of its measured place.", "The measured magnetic order is antiferromagnetic, in a pattern that doubles the cell along c, by neutron diffraction (Schucht et al., Zeitschrift für anorganische und allgemeine Chemie, 1999).", "The measured ordered moment of its Mn atoms is 3.55 μB, at 5 K, by neutron diffraction, on a powder (Schucht et al., Zeitschrift für anorganische und allgemeine Chemie, 1999).", "The measured direction of the moments is along c, at 5 K, by neutron diffraction, on a powder (Schucht et al., Zeitschrift für anorganische und allgemeine Chemie, 1999).", "A real order can be non-collinear, or repeat over a longer distance than any of the few arrangements that are calculated.", "An ordered moment that is measured by neutrons includes the orbital part, and in an antiferromagnet is lowered by zero-point fluctuations of the spins, while a calculated one is the spin within a sphere.", "Measured: volume 26.67 Å³/atom (diffraction)."], "structure": {"origin_choice": 2, "cell": {"a": 4.223, "c": 8.854}, "sites": [["Cs", "2c", 0.25, 0.25, 0.3483], ["Mn", "2a", 0.75, 0.25, 0], ["P", "2c", 0.25, 0.25, 0.8519]], "relaxed_in": "r²SCAN+rVV10", "before_relaxation": {"source": "a calculated one from the Materials Project", "space_group": "P4/nmm", "origin_choice": 2, "cell": {"a": 3.882, "c": 11.651}, "sites": [["Cs", "2c", 0.25, 0.25, 0.2904], ["Mn", "2a", 0.75, 0.25, 0], ["P", "2c", 0.25, 0.25, 0.8974]]}}, "repeats": [{"of": "relaxation and ground state", "report": ["VASP relaxed CsMnP again in r²SCAN+rVV10, from our DFT code's structure but with its own starting spins, with VASP's own PAW files and energies of the elements. Our DFT code's values are in brackets.", "It has space group P4/nmm, with a = 4.226 Å (4.223 Å), c = 8.862 Å (8.854 Å), and no atom shifted by more than 0.002 Å within the cell.", "Formation energy: −0.681 eV per atom (−0.685).", "Volume: 26.37 Å³ per atom (26.31).", "Gap: 0.91 eV (0.89).", "Net moment: 0.00 μB per formula unit (0.00).", "Largest site moment: 3.89 μB (3.88).", "Magnetism: antiferromagnetic, with no net moment. Spins are opposed in all of the Mn–Mn pairs at 2.99 Å and in none at 4.23 Å. The moments within atomic spheres, whose radii are about 0.4 of each atom's shortest bond and so grow with it, are Mn ±3.89 μB.", "This is the lowest state found from 14 collinear starts. On one structure close to the final one, rougher runs with fewer k-points give the states these energies in meV per Mn, by the share of Mn–Mn pairs that are opposed: this order (all at 2.99 Å and all at 8.86 Å), −478; all at 2.99 Å and none at 8.86 Å, −476; half at 2.99 Å and all at 8.86 Å, −370; half at 2.99 Å and none at 8.86 Å, −304; parallel, 0. With each relaxed and with the full k-points, this state lies 429 meV per Mn below parallel spins. The list leaves out further states, from −3.6 up. In the list, the state at 0 is a metal."], "run_times": {"this_calculation": ["The learned potential PET-OMat, finite-difference Hessian to precondition DFT's relaxation, 3 runs: from 11 s (12 atoms) to 14 s (6 atoms) on 4 vCPUs, summing to 36 s."]}}], "notes_on_the_results": {"notes": ["The crystal's relaxation moved far from the starting structure.", "Through its 4 P, Mn shares edges with 4 Mn, and corners with 4 Mn (Mn–P–Mn 116°). That count leaves out Cs.", "The strongest bonds, judged by their lengths, form layers, and the shortest contact between those is Cs–Cs at 4.02 Å.", "The formation energy is relative to bcc Cs, antiferromagnetic δ-Mn (lower in r²SCAN+rVV10 than its usual form) and black P (measured enthalpies usually start from red P or else from white P, which lies higher).", "Another structure of this formula, one from the Materials Project in space group P4/nmm too but 28% larger in volume, lies 25 meV per atom above the crystal.", "The relaxed crystal is itself among the listed phases, one from our own calculations."]}, "run_times": {"relaxation_and_ground_state": ["Our DFT code, r²SCAN+rVV10 single point, 3 runs (spin-polarised): from 10 s (6 atoms, 50 k-points) to 32 s (12 atoms, 128 k-points, light settings) on 4 vCPUs (AMD EPYC), summing to 60 s.", "Our DFT code, r²SCAN+rVV10 relaxation, 2 runs (6 atoms, spin-polarised): 31 s (243 k-points, 5 steps) and 65 s (200 k-points, 16 steps) on 4 vCPUs.", "Our DFT code, r²SCAN+rVV10 relaxation (6 atoms, 384 k-points, spin-polarised, 5 steps): 18 s on 16 vCPUs (AMD EPYC).", "Our DFT code, r²SCAN+rVV10 single point, 17 runs (spin-polarised): from 9 s to 17 s (both of those: 6 atoms, 200 k-points, light settings) on 4 vCPUs (AMD EPYC), summing to 3.6 min.", "Our DFT code, r²SCAN+rVV10 single point, 13 runs (spin-polarised): from 5 s (12 atoms, 64 k-points, light settings) to 17 s (24 atoms, 128 k-points) on 16 vCPUs (AMD EPYC), summing to 2.3 min.", "Our DFT code, r²SCAN+rVV10 relaxation, 5 runs (spin-polarised): from 9 s (6 atoms, 128 k-points, 2 steps) to 63 s (24 atoms, 81 k-points, 15 steps) on 16 vCPUs (AMD EPYC), summing to 2.8 min.", "Our DFT code, r²SCAN+rVV10 single point with band energies, 6 runs (24 atoms, 72 k-points, spin-polarised): from 14 s (bands at 6 k-points) to 31 s (bands at 46 k-points) on 16 vCPUs (AMD EPYC), summing to 2.0 min.", "Together these used 2.4 vCPU-hours."]}}